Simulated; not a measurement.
{"formula": "LaZrCo10", "space_group": "Pmmm", "property": "orbital make-up of the electronic states", "method": {"name": "r²SCAN, with Löwdin's projections of the states", "program": "our DFT code", "known_error": "In our tests on 61 crystals, our DFT code and VASP agreed within 0.05 eV on a centre and 1 point on a share nine times in ten, but another choice of orbitals often changes a share by 10 to 60% of itself, and typically moves a centre by 0.1 eV, or by 0.3 for an early metal's d and 0.7 for a metal's p."}, "notes": ["Our DFT code projects the states on free atoms' orbitals, made orthogonal by Löwdin's method, and our own script averages over energy, so counts and shares are approximate.", "A shell's centre is the mean energy of the middle 80% of its filled states, over all its element's atoms, and its marks are the means around their 10% and 90% points. Its count includes its share of the bonds, so a formally empty shell has one too.", "Energies are from the Fermi level, and states are counted down to −12 eV, or −17 for La 5d and Zr 4d. A shell may have gaps between its marks, so its centre is a mean and needn't be a level. Weight in a distant band can pull a mark far out, and the centre too.", "Densities of states are of both spins, and are converged to about 5%, except beside narrow peaks and in dips. Those at the Fermi level are averaged over about 0.1 eV, so beside a steep edge they take in its tail.", "The rest of the states lies in shells that aren't named, such as most elements' outer s, or in no orbital, as between the atoms. Most metals' empty p shells aren't projected on, so their neighbours' counts and shares take in part of that weight.", "The d shell of La is wide enough to take in part of the neighbours' states, so its weight in the filled states and at the Fermi level can be too high.", "The f shell of La is empty in the free atom, so its count is mixed in from other states, and its weight in the filled states and at the Fermi level depends much on the projection.", "The remaining notes are on the crystal's structure and ground state.", "r²SCAN puts the magnetic metals Cr, Fe and Co too low in energy beside many of their compounds, so one that has been made can seem unstable, most of all where that element is among its competing phases.", "r²SCAN can give a metal moments that are too large, or that the real one lacks, and can choose the wrong order."], "structure": {"cell": {"a": 3.932, "b": 4.849, "c": 8.684}, "sites": [["La", "1a", 0, 0, 0], ["Zr", "1g", 0, 0.5, 0.5], ["Co", "1d", 0.5, 0, 0.5], ["Co", "1f", 0.5, 0.5, 0], ["Co", "2q", 0, 0, 0.3492], ["Co", "2r", 0, 0.5, 0.189], ["Co", "4v", 0.5, 0.2569, 0.2635]], "relaxed_in": "r²SCAN", "starting_structure": "a calculated one from the Alexandria database"}, "values": {"filled_shells": {"La 5d": {"electrons_per_atom": 2.6, "centre_eV": -2.77, "lower_mark_eV": -5.3, "upper_mark_eV": -0.8}, "La 4f": {"electrons_per_atom": 0.2, "centre_eV": -1.81, "lower_mark_eV": -4.0, "upper_mark_eV": -0.3}, "Zr 4d": {"electrons_per_atom": 3.1, "centre_eV": -2.85, "lower_mark_eV": -5.2, "upper_mark_eV": -0.5}, "Co 3d": {"electrons_per_atom": 7.8, "centre_eV": -2.73, "lower_mark_eV": -4.6, "upper_mark_eV": -0.9}}, "states_at_the_fermi_level_per_eV_per_atom": 0.71, "mean_states_per_eV_per_atom_in_ranges_from_the_fermi_level": {"−1.5 to 0 eV": 0.93, "−0.3 to 0 eV": 0.76, "0 to 0.3 eV": 0.92, "0 to 1.5 eV": 1.13}, "shares_at_the_fermi_level_percent": {"Co 3d": 77, "Zr 4d": 6, "La 5d": 4, "La 4f": 1, "the rest": 11}, "states_at_the_fermi_level_per_eV_per_atom_of_its_element": {"La 5d": 0.36, "La 4f": 0.057, "Zr 4d": 0.55, "Co 3d": 0.66}}, "ground_state": {"method": "r²SCAN", "program": "our DFT code", "energy_above_hull_meV_per_atom": 68, "magnetic_order": "ferromagnetic"}, "notes_on_the_results": {"notes": ["Within 1.5 eV of the Fermi level the density of states, per eV and atom and averaged over about 0.1 eV, is highest (1.55) at +0.75 eV. It stays above half of that from +0.03 to +1.38 eV. Within 1.5 eV of the Fermi level it is lowest (0.60) at +1.45 eV."]}, "run_times": {"this_property": ["Our DFT code, r²SCAN single point with density of states (12 atoms, 288 k-points, 1,904-point k-mesh for the density of states, spin-polarised): 69 s on 16 vCPUs (AMD EPYC)."]}}